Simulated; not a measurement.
{"title": "SiH₃* + H* → SiH₄(g), at an adatom and the nearest rest atom (N–SiH₃ and Al–H) on otherwise H-covered AlN(0001)-2×2 with N adatoms", "sort": "recombinative desorption", "process": "epitaxy on AlN from the vapour, or its doping, pretreatment or contamination", "equation": "SiH₃* + H* → SiH₄(g)", "surface": "H-covered AlN(0001)-2×2 with N adatoms: the face that ends in Al, with one adatom over a hollow and one rest atom in each 2×2 unit. Each dangling bond bears H, except at the reacting site. The site is an adatom and the nearest rest atom (N and Al), of which the first bears SiH₃ and the second H. In the equation, * marks a group on the surface.", "series": [{"series": "recombinative desorption, as the reaction changes (crystal: AlN; face: (0001)-2×2 with N adatoms; cover of the other sites: H; site: an adatom and the nearest rest atom)", "what_changes": "the reaction", "here": "SiH₃* + H* → SiH₄(g), at an adatom and the nearest rest atom (N–SiH₃ and Al–H)"}, {"series": "recombinative desorption, as the crystal changes (reaction: SiH₃* + H* → SiH₄(g); face: (0001)-2×2 with N adatoms; cover of the other sites: H; site: an adatom and the nearest rest atom)", "what_changes": "the crystal", "here": "AlN, at an adatom and the nearest rest atom (N–SiH₃ and Al–H)"}, {"series": "recombinative desorption, as the face changes (reaction: SiH₃* + H* → SiH₄(g); crystal: AlN; cover of the other sites: H)", "what_changes": "the face", "here": "(0001)-2×2 with N adatoms, at an adatom and the nearest rest atom (N–SiH₃ and Al–H)"}], "method": {"slab": "The slab has 8 atomic layers, and was built at the bulk's r²SCAN+rVV10 lattice constants. Its lowest two layers are held, as is the underside's ending of H on three dangling bonds in four and BF₃ on the fourth. The top's reconstruction and cover were chosen, and weren't tested against others. For this record DFT relaxed all but the 45 held atoms of the slab's 129 (Al₄₈B₃SiN₅₁H₁₇F₉), in a periodic cell of 10.75 by 10.75 Å at 120° (1.00 nm²) that is 27.5 Å high.", "dft": "Plane-wave PAW DFT in our DFT code, with a cutoff of 570 eV (around which the plane waves fade out), a 2×2 mesh of k-points shifted from Γ by 0.5 and 0.5 of a step, Gaussian smearing of 0.02 eV and a dipole correction. Each gas is one molecule in a box, at the same cutoff. Structures were converged on r²SCAN+rVV10's own forces, to 0.03 eV/Å unless a doubt says otherwise, by our optimiser, in which a learned potential only chooses the next point. Each energy is then a single point with a search for lower electronic states, magnetic ones included. The values in HSE06-D3(BJ), rev-vdW-DF2, RPBE and ωB97M-V are such single points on r²SCAN+rVV10's structures, and not those methods' own minima or saddles. RPBE has no dispersion term, so can put a state that dispersion binds, as it does a large adsorbed molecule, far too high. The values on a finer k-mesh are single points on the same structures. VASP 6.6.1 repeated r²SCAN+rVV10's single points, with its own PAW datasets and a cutoff of 600 eV.", "search": "Paths were searched with the potential PET-MAD (PET-MAD-S 1.6, learned from r²SCAN without spin), with D3(BJ) added. From 1 choice of reacting atoms it relaxed 96 poses with the bonds half made, tried to climb from 2 of them to saddles, and drove the bonds from 10 other starts, and found 8 paths, repeats included. 2 of the lowest paths were then tried in DFT. The record gives one that runs downhill from the gas if there is one, and otherwise the lowest, preferring those without side reactions. Each saddle has a negative curvature in DFT, and was followed down on both sides. A lower path, or another reaction altogether, may exist.", "zero_point_terms": "They are harmonic, from the vibrations of 13 atoms at and around the reacting bonds, with all the others held. Each is for r²SCAN+rVV10's own states, and needn't suit a method whose value is between others."}, "known_errors": ["This sort of step missed our check against measurements. Against 6 measured barriers to the desorption of H₂ from Si, Ge and diamond, and of HCl and HBr from Ge, with zero-point terms added and the lowest of our mechanisms for each, r²SCAN+rVV10 was off by 0.33 eV on average (15% of their mean size), and too high in 4. On the same structures the error was 0.34 eV (15%) in HSE06-D3(BJ), 0.43 eV (19%) in rev-vdW-DF2, 0.49 eV (21%) in RPBE. Of 8 differences over 0.3 eV between those cases, r²SCAN+rVV10 had the right sign in 8, and was off by 0.63 eV (39%) on average. Most of the references rest on desorption peaks with an assumed prefactor, and are uncertain by about 15%. The largest misses, on diamond, are each for one mechanism. ", "In 94 random steps of this kind, a second search with two to four times the tries found a path more than 0.1 eV lower, or one with no barrier, in 6, where barriers averaged 1.0 eV. Six slower ones hadn't ended, and neither search can find a mechanism that wasn't among its routes.", "On our structures, mostly of non-metals, VASP's single points repeated 133 of r²SCAN+rVV10's barriers to 0.008 eV on average (1% of their mean size), and 159 reaction energies to 0.012 eV (1%). A finer k-mesh moved such values by under 0.01 eV on average (under 1%), and by 0.17 eV at most.", "Energies are electronic ones, extrapolated to no smearing, with no zero-point, thermal or entropy terms and no spin–orbit coupling. They hold for this slab and coverage, and the slab's size wasn't varied for this case."], "reacting_bonds": {"site_and_mechanism": "the two groups join and leave", "bonds_to_form": ["Si126–H125"], "bonds_to_break": ["N119–Si126", "Al3–H125"]}, "outcome": "One saddle was found on the path. The path's largest rise is from the surface before the step to the products apart.", "values": [{"quantity": "barrier", "definition": "The energy of the saddle less that of the surface before the step.", "eV": {"r²SCAN+rVV10": 2.93, "HSE06-D3(BJ)": 2.93, "rev-vdW-DF2": 2.77, "RPBE": 2.76, "ωB97M-V": 3.0, "r²SCAN+rVV10 on a finer k-mesh": 2.93, "r²SCAN+rVV10 in VASP": 2.94}, "agreement": "The slab's 4 methods with dispersion span 0.23 eV, or 8% of r²SCAN+rVV10's value.", "zero_point_term_to_add_eV": {"r²SCAN+rVV10": -0.01}}, {"quantity": "reverse barrier", "definition": "The energy of the saddle less that of the path's end.", "eV": {"r²SCAN+rVV10": 0.06, "HSE06-D3(BJ)": 0.03, "rev-vdW-DF2": 0.05, "RPBE": 0.02, "ωB97M-V": 0.07, "r²SCAN+rVV10 on a finer k-mesh": 0.06, "r²SCAN+rVV10 in VASP": 0.06}, "agreement": "The slab's 4 methods with dispersion span 0.04 eV.", "zero_point_term_to_add_eV": {"r²SCAN+rVV10": -0.01}}, {"quantity": "largest rise", "definition": "Each method's own largest rise from one state to a later one, between the reactants and the products, among the states that it calculated. In r²SCAN+rVV10 it's from the surface before the step to the products apart.", "eV": {"r²SCAN+rVV10": 3.46, "HSE06-D3(BJ)": 3.6, "rev-vdW-DF2": 3.25, "RPBE": 2.78, "ωB97M-V": 3.57, "r²SCAN+rVV10 on a finer k-mesh": 3.46, "r²SCAN+rVV10 in VASP": 3.48}, "agreement": "The slab's 4 methods with dispersion span 0.35 eV, or 10% of r²SCAN+rVV10's value.", "zero_point_term_to_add_eV": {"r²SCAN+rVV10": -0.04}}, {"quantity": "reaction energy", "definition": "The energy of the products apart less that of the surface before the step. It's negative where the step releases energy. The surface after is the lowest of 2 relaxed forms.", "eV": {"r²SCAN+rVV10": 3.46, "HSE06-D3(BJ)": 3.6, "rev-vdW-DF2": 3.25, "RPBE": 2.78, "ωB97M-V": 3.57, "r²SCAN+rVV10 on a finer k-mesh": 3.46, "r²SCAN+rVV10 in VASP": 3.48}, "agreement": "The slab's 4 methods with dispersion agree on the sign, and span 0.35 eV, or 10% of r²SCAN+rVV10's value. RPBE, without dispersion, has the same sign as r²SCAN+rVV10.", "zero_point_term_to_add_eV": {"r²SCAN+rVV10": -0.04}}, {"quantity": "reaction energy before anything leaves", "definition": "The energy of the path's end less that of the surface before the step.", "eV": {"r²SCAN+rVV10": 2.87, "HSE06-D3(BJ)": 2.9, "rev-vdW-DF2": 2.72, "RPBE": 2.74, "ωB97M-V": 2.92, "r²SCAN+rVV10 on a finer k-mesh": 2.87, "r²SCAN+rVV10 in VASP": 2.88}, "agreement": "The slab's 4 methods with dispersion agree on the sign, and span 0.20 eV, or 7% of r²SCAN+rVV10's value. RPBE, without dispersion, has the same sign as r²SCAN+rVV10.", "zero_point_term_to_add_eV": {"r²SCAN+rVV10": 0.0}}, {"quantity": "desorption energy of what leaves", "definition": "The energy of the products apart less that of the path's end. It includes the surface's relaxation afterwards, and no barrier to it was searched for.", "eV": {"r²SCAN+rVV10": 0.59, "HSE06-D3(BJ)": 0.69, "rev-vdW-DF2": 0.53, "RPBE": 0.04, "ωB97M-V": 0.64, "r²SCAN+rVV10 on a finer k-mesh": 0.59, "r²SCAN+rVV10 in VASP": 0.6}, "agreement": "The slab's 4 methods with dispersion agree on the sign, and span 0.16 eV, or 27% of r²SCAN+rVV10's value. RPBE, without dispersion, has the same sign as r²SCAN+rVV10.", "zero_point_term_to_add_eV": {"r²SCAN+rVV10": -0.04}}], "rate_constants": {"about": "log₁₀ of rates in s⁻¹ over one saddle at one site, by harmonic transition-state theory. Each takes its method's energies, and r²SCAN+rVV10's quantum vibrations of the atoms that the zero-point terms cover, with those under 50 cm⁻¹ raised to that. The spread is that of the methods with dispersion. It isn't the whole error, since tunnelling, other paths, anharmonic motion and the other atoms' entropy are left out. None is given where a barrier is too low for the theory, or from a molecule that the method binds by under 3kT. They haven't been checked against measurements, and aren't rates of growth or etching.", "tables": [{"of": "From the surface before the step over the saddle. The products lie above this saddle, so the whole step can be far slower.", "rates": [{"celsius": 1100, "log10_per_second": {"r²SCAN+rVV10": 1.8, "HSE06-D3(BJ)": 1.7, "rev-vdW-DF2": 2.3, "RPBE": 2.4, "ωB97M-V": 1.5}, "spread_in_decades": 0.8}, {"celsius": 1350, "log10_per_second": {"r²SCAN+rVV10": 3.4, "HSE06-D3(BJ)": 3.4, "rev-vdW-DF2": 3.9, "RPBE": 3.9, "ωB97M-V": 3.2}, "spread_in_decades": 0.7}, {"celsius": 1600, "log10_per_second": {"r²SCAN+rVV10": 4.6, "HSE06-D3(BJ)": 4.6, "rev-vdW-DF2": 5.0, "RPBE": 5.1, "ωB97M-V": 4.5}, "spread_in_decades": 0.5}]}, {"of": "Backwards from the path's end over the saddle. The molecule can desorb instead, so this doesn't rank gases by how readily they react.", "rates": [{"celsius": 1100, "log10_per_second": {"r²SCAN+rVV10": 11.9, "HSE06-D3(BJ)": null, "rev-vdW-DF2": 11.9, "RPBE": null, "ωB97M-V": 11.8}}, {"celsius": 1350, "log10_per_second": {"r²SCAN+rVV10": 11.9, "HSE06-D3(BJ)": null, "rev-vdW-DF2": 11.9, "RPBE": null, "ωB97M-V": 11.9}}, {"celsius": 1600, "log10_per_second": {"r²SCAN+rVV10": 11.9, "HSE06-D3(BJ)": null, "rev-vdW-DF2": 12.0, "RPBE": null, "ωB97M-V": 11.9}}]}]}, "states": {"about": "All of these are r²SCAN+rVV10's, unless a key names another method. An atom's number is its place in the cell, and a bonded neighbour is any atom within about 1.3 times the sum of the covalent radii, which at a saddle can be a mere contact. Energies count from the surface before the step, with any arriving gas far away. An imaginary wavenumber is from DFT's curvature along a direction that the optimiser's model gave, so its size is a lower limit. Stiff vibrations are the harmonic ones above 1300 cm⁻¹, of the atoms around the reacting bonds alone. A slab's gap and edges are those of the whole thin slab at its k-points, surface states and underside included, so they aren't the material's own. Those points omit Γ, so they can overstate even the slab's gap, and serve only to compare states. Where a molecule has no bound empty level, its LUMO is a state of its box. The dipole is the whole cell's, and is positive where its positive end is on top.", "in_order": [{"state": "the surface before the step", "is": "a minimum", "energy_eV": 0.0, "lengths_Å": {"Si126–H125": 3.84, "N119–Si126": 1.73, "Al3–H125": 1.63}, "stiff_vibrations_per_cm": [1745, 2167, 2168, 2182], "bonded_neighbours_Å": {"Al3": "H125 1.63, N15 1.87, N13 1.87, N17 1.87", "N119": "Si126 1.73, Al10 2.01, Al7 2.01, Al6 2.01", "H125": "Al3 1.63", "Si126": "H128 1.49, H127 1.49, H129 1.49, N119 1.73"}, "bader_charges_e": {"Al3": 2.46, "N119": -2.42, "H125": -0.78, "Si126": 2.91}, "gap_eV": {"r²SCAN+rVV10": 4.32, "HSE06-D3(BJ)": 5.07}, "band_edges_from_the_vacuum_eV": {"r²SCAN+rVV10": {"highest_filled": -6.76, "lowest_empty": -2.44}, "HSE06-D3(BJ)": {"highest_filled": -7.28, "lowest_empty": -2.2}}, "dipole_e_Å": 0.84}, {"state": "the path's start", "is": "a minimum", "energy_eV": 0.0, "lengths_Å": {"Si126–H125": 3.8, "N119–Si126": 1.73, "Al3–H125": 1.63}}, {"state": "the saddle", "is": "a saddle", "energy_eV": 2.93, "lengths_Å": {"Si126–H125": 1.54, "N119–Si126": 2.68, "Al3–H125": 2.04}, "angles_deg": {"N119–Si126–H125": 81, "Al3–H125–Si126": 153}, "imaginary_wavenumber_per_cm": 97, "stiff_vibrations_per_cm": [1906, 2107, 2214, 2291], "bonded_neighbours_Å": {"Al3": "N17 1.78, N15 1.81, N13 1.81", "N119": "Al7 1.89, Al6 1.90, Al10 1.93", "H125": "Si126 1.54", "Si126": "H127 1.47, H129 1.48, H128 1.50, H125 1.54"}, "bader_charges_e": {"Al3": 2.47, "N119": -2.29, "H125": -0.78, "Si126": 2.75}, "gap_eV": {"r²SCAN+rVV10": 2.64, "HSE06-D3(BJ)": 3.42}, "dipole_e_Å": 0.93}, {"state": "the path's end", "is": "a minimum", "energy_eV": 2.87, "lengths_Å": {"Si126–H125": 1.52, "N119–Si126": 3.39, "Al3–H125": 2.03}, "stiff_vibrations_per_cm": [2080, 2218, 2251, 2305], "bonded_neighbours_Å": {"Al3": "N17 1.78, N15 1.80, N13 1.80", "N119": "Al7 1.88, Al6 1.88, Al10 1.90", "H125": "Si126 1.52", "Si126": "H127 1.47, H129 1.48, H128 1.48, H125 1.52"}, "bader_charges_e": {"Al3": 2.47, "N119": -2.32, "H125": -0.77, "Si126": 2.76}, "gap_eV": {"r²SCAN+rVV10": 2.55, "HSE06-D3(BJ)": 3.31}, "dipole_e_Å": 1.1}, {"state": "the surface after the step", "is": "a minimum", "bonded_neighbours_Å": {"Al3": "N17 1.77, N13 1.79, N15 1.79", "N119": "Al6 1.87, Al7 1.87, Al10 1.89"}, "bader_charges_e": {"Al3": 2.47, "N119": -2.33}, "gap_eV": {"r²SCAN+rVV10": 2.25, "HSE06-D3(BJ)": 3.02}, "band_edges_from_the_vacuum_eV": {"r²SCAN+rVV10": {"highest_filled": -4.96, "lowest_empty": -2.7}, "HSE06-D3(BJ)": {"highest_filled": -5.47, "lowest_empty": -2.45}}, "dipole_e_Å": 0.8}, {"state": "the leaving gas", "is": "a molecule of SiH₄", "lengths_Å": {"Si126–H125": 1.48}, "stiff_vibrations_per_cm": [2235, 2242, 2242, 2244], "bonded_neighbours_Å": {"H125": "Si126 1.48", "Si126": "H128 1.48, H127 1.48, H125 1.48, H129 1.48"}, "bader_charges_e": {"H125": -0.69, "Si126": 2.77}, "homo_lumo_gap_eV": {"r²SCAN+rVV10": 8.81, "HSE06-D3(BJ)": 9.02}}]}, "structures": {"about": "Positions in Å of the reacting groups and the atoms that hold them, with the vacuum along +z. The slab is periodic in its plane, so two bonded atoms may be printed a cell apart. The minima and saddles are r²SCAN+rVV10's.", "the path's start": "Al3 0.90 1.55 16.02; Al6 3.49 3.27 16.13; Al7 1.09 4.66 16.13; Al10 3.49 6.04 16.13; N13 1.77 0.03 15.39; N15 -0.86 1.55 15.39; N17 1.77 3.07 15.38; N119 2.69 4.66 17.34; H125 0.91 1.56 17.65; Si126 2.72 4.59 19.07; H127 3.34 5.81 19.66; H128 1.35 4.47 19.64; H129 3.50 3.42 19.56", "the saddle": "Al3 0.90 1.58 15.72; Al6 3.48 3.30 16.16; Al7 1.13 4.66 16.17; Al10 3.44 5.96 16.25; N13 1.77 0.03 15.41; N15 -0.87 1.55 15.40; N17 1.78 3.08 15.31; N119 2.63 4.55 17.31; H125 1.04 2.20 17.66; Si126 1.82 2.59 18.93; H127 1.36 3.80 19.62; H128 1.28 1.44 19.75; H129 3.25 2.24 18.78", "the path's end": "Al3 0.89 1.56 15.68; Al6 3.48 3.32 16.20; Al7 1.14 4.67 16.21; Al10 3.45 5.97 16.24; N13 1.78 0.02 15.39; N15 -0.88 1.55 15.38; N17 1.77 3.07 15.35; N119 2.66 4.61 17.31; H125 0.75 1.78 17.69; Si126 1.55 1.87 18.98; H127 1.20 3.13 19.65; H128 1.08 0.69 19.75; H129 2.98 1.71 18.63"}, "run_times": ["relaxations with the learned potential PET-MAD and D3(BJ) (129 atoms): 46 s on 8 vCPUs (Intel Xeon).", "search for the step's paths with the learned potential PET-MAD and D3(BJ) (129 atoms): 3,111 s on 16 vCPUs (AMD EPYC).", "r²SCAN+rVV10 relaxation in our DFT code, with the learned potential PET-MAD choosing the steps, 3 runs (124 to 129 atoms): 45 to 151 s each on 16 vCPUs (AMD EPYC, Intel Xeon).", "r²SCAN+rVV10 single point in our DFT code, with a search for lower electronic states, 8 runs (124 to 129 atoms): 94 to 683 s each on 16 vCPUs (AMD EPYC, Intel Xeon, Intel Xeon 6975P-C).", "r²SCAN+rVV10 search for saddles and their ends in our DFT code, with the learned potential PET-MAD choosing the steps (129 atoms): 6,699 s on 16 vCPUs (Intel Xeon).", "r²SCAN+rVV10 relaxation of a molecule in our DFT code, with the learned potential PET-MAD choosing the steps (5 atoms): 70 s on 8 vCPUs (Intel Xeon).", "r²SCAN+rVV10 single point of a molecule in our DFT code, with a search for lower electronic states, 2 runs (5 atoms): 31 to 80 s each on 8 vCPUs (AMD EPYC 9755, Intel Xeon).", "rev-vdW-DF2 single point of a molecule in our DFT code, with a search for lower electronic states (5 atoms): 54 s on 8 vCPUs (Intel Xeon).", "RPBE single point of a molecule in our DFT code, with a search for lower electronic states (5 atoms): 16 s on 8 vCPUs (AMD EPYC).", "HSE06-D3(BJ) single point of a molecule in our DFT code, with a search for lower electronic states (5 atoms): 41 s on 8 vCPUs (AMD EPYC).", "ωB97M-V single point of a molecule in our DFT code, with a search for lower electronic states (5 atoms): 81 s on 8 vCPUs (AMD EPYC).", "rev-vdW-DF2 single point in our DFT code, with a search for lower electronic states (129 atoms): 80 s on 16 vCPUs (AMD EPYC).", "RPBE single point in our DFT code, with a search for lower electronic states (129 atoms): 126 s on 16 vCPUs (Intel Xeon).", "HSE06-D3(BJ) single point in our DFT code, with a search for lower electronic states (129 atoms): 19 s on one H100.", "ωB97M-V single point in our DFT code, with a search for lower electronic states (129 atoms): 57 s on one H100.", "rev-vdW-DF2 single points on 3 structures in our DFT code, with a search for lower electronic states (129 atoms): 818 s on 16 vCPUs (Intel Xeon).", "RPBE single points on 3 structures in our DFT code, with a search for lower electronic states (129 atoms): 603 s on 16 vCPUs (Intel Xeon).", "HSE06-D3(BJ) single points on 3 structures in our DFT code, with a search for lower electronic states (129 atoms): 55 s on one H100.", "ωB97M-V single points on 3 structures in our DFT code, with a search for lower electronic states (129 atoms): 164 s on one H100.", "r²SCAN+rVV10 single points on 3 structures in our DFT code, with a search for lower electronic states (129 atoms): 929 s on 16 vCPUs (AMD EPYC).", "r²SCAN+rVV10 force constants by finite differences in our DFT code, 4 runs (124 to 129 atoms): 1,069 to 2,644 s each on 16 vCPUs (Intel Xeon).", "r²SCAN+rVV10 force constants by finite differences in our DFT code (5 atoms): 114 s on 8 vCPUs (AMD EPYC)."]}